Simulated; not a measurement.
{"formula": "Mg5Ga2", "space_group": "Ibam", "property": "plasma frequency and Fermi velocity", "method": {"name": "r²SCAN", "program": "The DFT code and BoltzTraP2 26.3.1", "known_error": "In our tests on 28 metals, its plasma frequencies missed the measured ones by 13% in the median and were mostly too high, most of all in the magnets Fe and FeSn, at 1.7 and 2.6 times the measured."}, "notes": ["BoltzTraP2 interpolated the bands from 2226 irreducible k-points. The sums over the Fermi surface are at 300 K, without spin–orbit coupling. The plasma frequency is Drude's, unscreened. All electrons are taken to have one mean free path λ, which isn't calculated. Correlations that make electrons heavier are left out."], "values": {"plasma_frequency_eV": 5.08, "rms_fermi_velocity_1e5_m_per_s": 7.76, "resistivity_times_mean_free_path_1e-16_ohm_m2": 15.8, "lowest_plasma_frequency_eV": 4.97, "highest_plasma_frequency_eV": 5.27, "resistivity_times_mean_free_path_along_best_axis_1e-16_ohm_m2": 14.9, "resistivity_times_mean_free_path_along_worst_axis_1e-16_ohm_m2": 16.4}, "structure": {"cell": {"a": 6.926, "b": 13.586, "c": 5.996}, "sites": [["Mg", "4a", 0, 0, 0.25], ["Mg", "8g", 0, 0.2324, 0.25], ["Mg", "8j", 0.1547, 0.416, 0], ["Ga", "8j", 0.2363, 0.6222, 0]], "relaxed_in": "r²SCAN", "starting_structure": "a measured one from the Crystallography Open Database"}, "ground_state": {"method": "r²SCAN", "program": "dft", "energy_above_hull_meV_per_atom": 0, "magnetic_order": "none"}, "notes_on_the_results": {"notes": ["The plasma frequency is 5.27 eV along b, 4.99 along c and 4.97 along a, with a root mean square of 5.08.", "The resistivity times λ is 14.9 × 10⁻¹⁶ Ω m² along b, 16.3 along a and 16.4 along c, with a harmonic mean of 15.8."]}, "run_times": {"this_property": ["r²SCAN single point with band energies, 9 runs (14 atoms, 160 k-points): from 10 s (bands at 132 k-points) to 75 s (bands at 2,226 k-points) on 16 vCPUs (AMD EPYC), summing to 3.9 min.", "BoltzTraP2, band interpolation and Boltzmann transport, 5 runs (14 atoms, 8 bands): from 5 s (308 irreducible k-points) to 23 s (2,226 irreducible k-points) on 4 vCPUs (AMD EPYC), summing to 48 s.", "Together these used 66 vCPU-minutes."]}}